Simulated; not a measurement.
{"formula": "InTe", "space_group": "Fm-3m", "property": "surface energy and work function", "of": {"face": "(1 1 0)", "termination": "half a plane of InTe, with InTe at 2.19 Å beneath it as cut"}, "method": {"name": "r²SCAN+rVV10 on a slab", "program": "dft", "known_error": "In our r²SCAN tests, work functions were 0.2 eV too low on average and up to 0.7 (37 faces of 16 crystals), and five elements' mean surface energies within 21% of measurement; compounds' are untested."}, "notes": ["The surface stress is rough: in our test on one face of a metal, it went from 0.8 to 1.9 N/m with the mesh and the thickness.", "The cut leaves half of one plane on each side, and a face that ends in a whole plane can have very different values.", "The cut breaks 14.8 In–Te (3.10 Å) bonds per nm², for the two new faces together.", "The slab is bare and stoichiometric. A learned potential (PET-OMat) chose its cut and starting positions, from which r²SCAN+rVV10 relaxed it. A reconstruction may have been missed, and no other thickness was tried.", "The values leave out spin–orbit coupling.", "The remaining notes are on the crystal's structure and ground state.", "The measured crystal that matches it was made under high pressure, and may be only metastable at normal pressure.", "A real form can lie above another if it is made at high pressure or temperature. DFT can also misrank two forms, as r²SCAN puts rutile above anatase, and hcp Co above bcc."], "caution": "The crystal's structure or ground state is in some doubt; see the notes after the results.", "values": {"surface_energy_J_per_m2": 0.48, "work_function_eV": 4.41, "tensile_surface_stress_averaged_over_directions_N_per_m": 0.8, "outer_atoms_move_out_from_slab_middle_A": {"In": -0.21, "Te": 0.05}}, "structure": {"cell": {"a": 6.19}, "sites": [["In", "4a", 0, 0, 0], ["Te", "4b", 0.5, 0.5, 0.5]], "relaxed_in": "r²SCAN+rVV10", "starting_structure": "a measured one from the Crystallography Open Database", "slab": {"atoms": 28, "thickness_A": 15.3, "surface_cell": {"a": 6.19, "b": 8.75, "gamma": 90.0}}}, "ground_state": {"method": "r²SCAN+rVV10", "program": "dft", "energy_above_hull_meV_per_atom": 48, "magnetic_order": "none"}, "notes_on_the_results": {"notes": ["Another cut of this face gives 0.47 J/m².", "The remaining notes are on the crystal's structure and ground state.", "The crystal lies 48 meV per atom above another structure of this formula, one built by analogy with a form of InSe, in space group R3m."]}, "run_times": {"this_property": ["The learned potential PET-OMat, first guess at the structure, which DFT may not use (2 atoms): 9 s on 4 vCPUs (Intel Xeon).", "The learned potential PET-OMat, screening and relaxations of candidate slabs, 3 runs (at most 112 atoms): from 26 s (1 face) to 2.3 min (8 faces) on 16 vCPUs (AMD EPYC), summing to 3.2 min.", "r²SCAN+rVV10 relaxation in a fixed cell, 5 runs (cell with vacuum): from 28 s (10 atoms, 81 k-points, 3 steps) to 3.5 min (28 atoms, 30 k-points, 4 steps) on 16 vCPUs, summing to 7.1 min.", "r²SCAN+rVV10 single point, 7 runs: from 20 s (2 atoms, 3,211 k-points) to 52 s (4 atoms, 1,976 k-points) on 4 vCPUs (AMD EPYC), summing to 3.4 min.", "r²SCAN+rVV10 single point, 3 runs (cell with vacuum): from 14 s (14 atoms, 117 k-points) to 1.9 min (28 atoms, 63 k-points) on 16 vCPUs (AMD EPYC), summing to 2.8 min.", "Together these used 3.7 vCPU-hours.", "These runs were for 5 cuts of its faces together."]}}